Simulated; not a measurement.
{"formula": "Ag2TeS3", "space_group": "Cc", "property": "surface energy and band edges", "of": {"face": "(1 1 -2)", "terminations": ["TeS, with S at 0.68 Å and Ag at 1.45 Å beneath it as cut", "S, with AgS at 0.87 Å and Te at 1.92 Å beneath it as cut"]}, "method": {"name": "r²SCAN on a slab", "program": "dft"}, "notes": ["The cut isn't flat, but goes round some atoms.", "The cut breaks 9.2 Ag–S (2.55 to 2.80 Å) bonds per nm², for the two new faces together.", "The slab's two sides differ, so its energy and stress are their means, and any pair of numbers is in the order of the terminations.", "The slab is bare and stoichiometric. A learned potential (PET-OMat) chose its cut.", "The values leave out spin–orbit coupling.", "The remaining notes are on the crystal's structure and ground state.", "r²SCAN puts Cu's and Ag's filled d levels too high, so such a compound's gap is typically 0.6 to 1.1 eV too narrow, and can close."], "caution": "Some of these results are doubtful; see the notes after them.", "values": {"mean_surface_energy_J_per_m2": null, "ionisation_energy_eV": null, "electron_affinity_eV": null}, "structure": {"cell": {"a": 6.832, "b": 11.562, "c": 7.987, "beta": 115.79}, "sites": [["Ag", "4a", 0, 0.0499, 0], ["Ag", "4a", 0.004, 0.2808, 0.455], ["Te", "4a", 0.0149, 0.3954, 0.9857], ["S", "4a", 0.2308, 0.2287, 0.1007], ["S", "4a", 0.2598, 0.4601, 0.6801], ["S", "4a", 0.281, 0.128, 0.6375]], "relaxed_in": "r²SCAN", "starting_structure": "a measured one from the Crystallography Open Database", "slab": {"atoms": 60, "thickness_A": 18.6, "surface_cell": {"a": 6.71, "b": 11.45, "gamma": 97.7}}}, "ground_state": {"method": "r²SCAN", "program": "dft", "energy_above_hull_meV_per_atom": 0, "magnetic_order": "none"}, "notes_on_the_results": {"notes": ["As cut, the slab has an electric field inside, from a polar cut or from charge that passes between its sides, and it wasn't relaxed. Another termination of this face needn't have one. Such a field tilts a slab's levels, and makes its energy depend on its thickness. So its figures are unreliable, and none is given as a value."], "on_the_method": {"known_error": "None applies, since it gives no value."}}, "run_times": {"this_property": ["The learned potential PET-OMat, first guess at the structure, which DFT may not use (12 atoms): 14 s on 4 vCPUs (AMD EPYC).", "The learned potential PET-OMat, screening and relaxations of candidate slabs, 5 runs (at most 128 atoms): from 69 s (1 face) to 4.9 min (14 faces) on 16 vCPUs (AMD EPYC), summing to 13 min.", "r²SCAN relaxation in a fixed cell, 4 runs (9 k-points, cell with vacuum): from 24 s (24 atoms, 7 steps) to 33 s (36 atoms, 7 steps) on 16 vCPUs (AMD EPYC), summing to 2.0 min.", "r²SCAN single point, 9 runs: from 16 s (12 atoms, 54 k-points) to 36 s (24 atoms, 9 k-points, cell with vacuum) on 4 vCPUs (AMD EPYC), summing to 3.6 min.", "r²SCAN single point, 19 runs: from 12 s (24 atoms, 24 k-points) to 8.3 min (120 atoms, 24 k-points, cell with vacuum) on 16 vCPUs (AMD EPYC), summing to 35 min.", "r²SCAN single point with band energies, 2 runs (36 atoms, 9 k-points, bands at 20 k-points, cell with vacuum): 40 to 42 s each on 16 vCPUs (AMD EPYC).", "r²SCAN single point with band energies, 2 runs (12 atoms, bands at 1 k-point): 11 s (3×3×3 k-mesh) and 14 s (36 k-points) on 4 vCPUs (AMD EPYC).", "HSE06 single point with band energies (12 atoms, 36 k-points, bands at 3 k-points): 38 s on 16 vCPUs (AMD EPYC).", "HSE06 single point, 2 runs (24 atoms, 4 k-points, cell with vacuum): 29 to 32 s each on 16 vCPUs (AMD EPYC).", "Together these used 14 vCPU-hours.", "These runs were for 10 cuts of its faces together."]}}